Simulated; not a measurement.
{"formula": "YTaO4", "space_group": "I4_1/a", "property": "point defect", "of": {"defect": "Y vacancy"}, "method": {"name": "r²SCAN supercell at one k-point, searched from several starting structures in PBEsol, corrected for its size, and set against HSE06's band edges", "program": "VASP 6.6.1, with our DFT code for the band edges and the permittivity, and pydefect 0.10.1 for the correction", "known_error": "This sort of defect wasn't checked systematically, but donors' levels deeper than 0.1 eV were 0.4 eV from measured ones on average, and anion vacancies' 0.6 eV, and localised holes were up to 0.8 eV too deep; formation energies were 0.5 eV off for Schottky and Frenkel pairs, nearly all in halides, and a like calculation of neutral oxygen vacancies was 0.8 eV off."}, "notes": ["Charges from +3 to −3 were calculated, in a supercell of 60 atoms whose images lie 9.9 Å apart. There, at one mean-value k-point, away from Γ, VASP relaxed 38 defect structures with PBEsol, and then, with r²SCAN, the best at each charge that the defect held. A relaxation stops, often at its first step in the second functional, once it is predicted to gain under 4 meV more in the first or 8 meV in the second, and that gain is counted. One that runs out of steps may have up to 50 meV left. The size correction (after Kumagai and Oba) uses a static permittivity of 15 to 21 by axis.", "The remaining notes are on the crystal's structure and ground state.", "In a wide-gap oxide of Ti, V, Nb, Ta, Mo or W, the gap in r²SCAN is typically 0 to 15% below the measured edge of absorption, by our tests."], "caution": "Some of these results are doubtful; see the notes after them.", "values": {"host_band_gap_eV": 6.06, "stable_charges": [3, 2, 1, 0, -2, -3], "further_charges_may_be_stable": true, "transition_levels": [{"charges": "+3/+2", "above_valence_band_eV": 0.65, "below_conduction_band_eV": 5.41}, {"charges": "+2/+1", "above_valence_band_eV": 0.7, "below_conduction_band_eV": 5.35}, {"charges": "+1/0", "above_valence_band_eV": 0.97, "below_conduction_band_eV": 5.09}, {"charges": "0/-2", "above_valence_band_eV": 1.11, "below_conduction_band_eV": 4.95}, {"charges": "-2/-3", "above_valence_band_eV": 1.26, "below_conduction_band_eV": 4.79, "kind": "hole localised at the defect"}], "formation_energy_with_fermi_level_at_valence_band_top_eV": {"+3": 4.18, "+2": 4.83, "+1": 5.54, "0": 6.51, "-1": 7.69, "-2": 8.72, "-3": 9.99}, "formation_energy_with_fermi_level_in_mid_gap_eV": 0.9, "growth_for_these_energies": {"favours_the_defect": "most", "chemical_potentials_from_elements_at_0_K_eV": {"Y": -8.76}, "in_equilibrium_with": ["O₂ gas at 1000 K and 1 bar", "solid YTa₃O₉ from the Materials Project"]}, "opposite_growth": {"chemical_potentials_from_elements_at_0_K_eV": {"Y": -2.9}, "in_equilibrium_with": ["elemental Ta", "solid Y₃TaO₇ from the Materials Project"], "adds_to_formation_energy_eV": 5.86}, "unpaired_electrons": {"+3": 0, "+2": 1, "+1": 2, "0": 1, "-2": 1, "-3": 0}, "capture_of_a_carrier": {"charge_before": -2, "captures": "electron", "zero_phonon_line_eV": 4.79, "relaxation_energy_eV": 1.63, "mean_phonon_energy_meV": 43, "huang_rhys_factor": 38.1, "classical_barrier_to_nonradiative_capture_eV": 1.53, "emission_peak_if_radiative_eV": 3.16, "emission_width_at_300_K_eV": 0.76}}, "structure": {"origin_choice": 2, "cell": {"a": 5.198, "c": 10.96}, "sites": [["Y", "4a", 0, 0.25, 0.125], ["Ta", "4b", 0, 0.25, 0.625], ["O", "16f", 0.1793, 0.0015, 0.7156]], "relaxed_in": "r²SCAN", "starting_structure": "a guess, made by putting other elements into another crystal's structure, and relaxing or resizing it with learned potentials"}, "ground_state": {"method": "r²SCAN", "program": "our DFT code", "energy_above_hull_meV_per_atom": 15, "magnetic_order": "none"}, "notes_on_the_results": {"notes": ["Aligned by the mean electrostatic potential, HSE06's valence-band top lies 0.71 eV below r²SCAN's, and its conduction-band bottom 0.40 eV above r²SCAN's, whose gap is 4.94 eV with the supercell's settings. These values leave out spin–orbit coupling, which narrows the ground state's gap by 0.02 eV. Unless it is said below, a deep level stays put while those edges move, so its depth changes by that edge's shift.", "The level (0/−2) takes more than one electron at once, but there the charge −1 lies 0.07 eV higher, so near that a negative U isn't shown. At the level (−2/−3) the hole is localised on a pair of O that were 2.87 Å apart. Its energy is taken from the orbital that it empties, in the distorted cell with that orbital filled, since r²SCAN would spread it out, and moves with the valence-band top from r²SCAN to HSE06.", "At a charge of −3, its 8 nearest O (at first 2.34 to 2.37 Å away) move about 0.2 Å outwards. At a charge of 0, with one unpaired electron and 80% of the atoms' spin on two O, one O atom nearby moves 1.3 Å, and then has 1 O at 1.36 Å. At a charge of +1, with two unpaired electrons and 90% of the atoms' spin on two O, one O atom nearby moves 2.0 Å, into the empty site, and then has 1 O at 1.24 Å. At a charge of +2, with one unpaired electron and 89% of the atoms' spin on three O, one O atom nearby moves 1.6 Å towards the site, and then has 2 O at 1.37 Å. At a charge of +3, one O atom nearby moves 1.9 Å, into the empty site, and then has 2 O at 1.40 to 1.46 Å, while one other O atom moves 1.5 Å towards the site, and 4 atoms have between them formed 3 O–O bonds of 1.40 to 1.47 Å. At a charge of −2 the defect has the localised hole. It is shared by two O, which close from 2.87 to 2.36 Å and hold 47% and 40% of its orbital.", "At a charge of −2 the defect can capture an electron from the conduction-band bottom, which frees 4.79 eV. The atoms then move, by 5.2 amu^½ Å in mass-weighted distance, and give 1.63 eV to phonons, so the emission peaks at 3.16 eV. Of that relaxation, 0.37 eV is the correction for the cell's size, mostly for the ions' polarisation beyond it. The motion and its forces are only those within the cell. By the forces that set off that motion, the phonons' mean energy is 43 meV, and so the Huang–Rhys factor is 38. That makes the band 0.62 eV wide at half its height in the cold, and 0.76 eV at 300 K. The two states' parabolas cross 1.5 eV up, which is the classical barrier to capture without light. Any error in HSE06's gap passes into these energies. Stiff modes rule the phonons' mean energy, so the Huang–Rhys factor is a lower bound. The electron is taken from its band's edge, though by this method it first traps itself in this crystal, by 0.72 eV, which would lower the zero-phonon line by as much. In our tests in GaN, this method's emission peaks were 0.15 to 0.9 eV too low.", "At a charge of +3 at least one starting structure didn't settle, or rearranged the whole cell, and is left out. At a charge of −1 or above, the vacancy's holes can bond the anions around it in many ways. So further starting structures brought those anions together, or moved one towards the empty site. The most promising new structures, if any, were also relaxed in r²SCAN, and count where it finds them clearly lower. A still lower one isn't ruled out.", "With the Fermi level at the valence-band top, Ta on Y's site and a distant vacancy of Ta together cost 5.1 eV less, so there this vacancy may turn into such a pair. By this method a hole also traps itself in the perfect crystal, by 0.48 eV, so no more than the rest of its depth binds it to the defect.", "O₂ is taken as no richer than at 1000 K and 1 bar, and all else is at 0 K. With the Fermi level less than 2.73 eV below the conduction-band bottom its energy is below zero, so it would form until it had pushed the Fermi level back.", "The size correction reaches 1.5 eV, so the energy at a charge of −3 is less sure. The level (+3/+2) lies inside r²SCAN's own valence band, and would leave the gap if it moved with that edge to HSE06's. The level (+2/+1) lies inside r²SCAN's own valence band, and would leave the gap if it moved with that edge to HSE06's. The charge +2 is stable by only 0.03 eV, which is within this method's error, so it may not be stable at all. Each charge's spin was chosen at a k-point that splits degenerate levels, and in PBEsol unless another came close there, so a higher one may be the true one. Only the nearest neighbours are listed, so longer bonds may be left out. In such a compound of Ta, HSE06's gap may be too wide as well as too narrow, and the levels' depths err with it. The edges' error also passes into the formation energies of charged states, and of those with a shallow or localised carrier.", "The remaining notes are on the crystal's structure and ground state.", "The crystal lies 15 meV per atom above another structure of this formula, a measured one (COD 1535553) in space group P2/c."]}, "run_times": {"this_property": ["Our DFT code, r²SCAN single point (12 atoms, 75 k-points): 7 s on 4 vCPUs (Intel Xeon).", "Our DFT code, HSE06 single point with band energies (12 atoms, 32 k-points, bands at 4 k-points): 28 s on 16 vCPUs (Intel Xeon).", "Our DFT code, r²SCAN single point with band energies (12 atoms, 128 k-points, bands at 4 k-points): 9 s on 4 vCPUs (Intel Xeon).", "Our DFT code, r²SCAN DFPT Γ-point phonons, permittivity and Born charges with their ground state (12 atoms, 75 k-points, further k-points of its own for the field's response): 15 s on 16 vCPUs (AMD EPYC).", "pydefect, finite-size charge corrections, 47 runs: 1 to 5 s each on 4 vCPUs, summing to 2.0 min.", "Its runs, timed or not, include those on the perfect crystal, and any on an element, but not those behind its hull of competing phases."]}}